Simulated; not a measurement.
{"formula": "K6BiF12", "space_group": "R-3", "property": "magnetic ground state among collinear orders", "method": {"name": "r²SCAN", "program": "dft", "known_error": "On oxides and halides that come out as metals without a U in our tests, it told rightly whether a magnet has a net moment or is an antiferromagnet in 25 of 44, and gave moments to 32 of 38 that have no magnetic order. Its competing phases and elements may have used any of our builds. Put on one zero, their energies agreed within 0.13 meV per atom in nine of ten, but about one magnetic run in fifty ended in another state."}, "notes": ["The moments are spins alone, and a site's is that within a sphere whose radius is about 0.4 of its atom's shortest bond.", "A label such as F1 counts that element's sites, in the structure's order.", "The values with spin–orbit coupling rest on a further run, with no atom moved and the spins started along c. All the others leave it out.", "r²SCAN can give a metal moments that are too large, or that the real one lacks, and can choose the wrong order."], "caution": "Some of these results are doubtful; see the notes after them.", "values": {"magnetic_order": "ferromagnetic", "kind_of_order_is_decided_in_this_method": false, "net_moment_μB_per_formula_unit": 1.0, "magnetisation_T": 0.029, "site_moments_μB": {"F1": 0.17}, "spin_polarisation_at_fermi_level_percent": -100, "whole_band_gap_of_the_insulating_spin_eV": 1.82, "with_spin_orbit": {"sizes_of_spin_moments_μB": {"F": {"from": 0.0, "to": 0.17}}, "net_spin_moment_μB_per_formula_unit": 1.0}, "without_it_on_the_same_k_points": {"sizes_of_spin_moments_μB": {"F": {"from": 0.0, "to": 0.17}}, "net_spin_moment_μB_per_formula_unit": 1.0}, "list_of_orders": [{"order": "parallel spins", "energy_meV_per_magnetic_atom": 0}, {"order": "spins opposed in none of the F1–F1 pairs at 3.15 Å and all at 3.34 Å", "energy_meV_per_magnetic_atom": 0.9}, {"order": "parallel spins on F1 with the smaller F1 opposed (0.2 μB on only 2/3 of the F)", "energy_meV_per_magnetic_atom": 5.7}, {"order": "spins opposed in all of the F1–F1 pairs at 3.15 Å and 1/3 at 3.34 Å (0.2 μB on only 1/3 of the F)", "energy_meV_per_magnetic_atom": 13.2}]}, "structure": {"cell": {"a": 11.392, "c": 10.66}, "sites": [["K", "18f", 0.0316, 0.2403, 0.6367], ["Bi", "3a", 0, 0, 0], ["F", "18f", 0.027, 0.2292, 0.3943], ["F", "18f", 0.0296, 0.1582, 0.8939]], "relaxed_in": "r²SCAN", "starting_structure": "a calculated one from the Alexandria database"}, "ground_state": {"method": "r²SCAN", "program": "dft", "energy_above_hull_meV_per_atom": 106}, "notes_on_the_results": {"notes": ["By their coarse meshes of k-points, the list's energies can be several meV off.", "The polarisation is averaged over about 0.1 eV, and is negative since it favours the minority spin.", "The magnetic order is undecided, since the lowest states are too close to rank with confidence. One of them has opposed spins and no net moment, and the values are for another.", "This is the lowest state found from 11 collinear starts. The list's distances and energies, per magnetic atom, are from rougher runs with fewer k-points, on the structure relaxed from parallel spins. With the full k-points, and relaxed only where that promised a gain, the best other state lies 0.9 meV per magnetic atom higher. The list leaves out the state without moments, which lies at +25. The atoms that count as magnetic here are half of the F.", "The ground state's Fermi level lies less than 0.1 eV below a gap of about 1.3 eV, with 1 hole between them for every 19 atoms. It is a half-metal, with its gap in the majority spin. The crystal's carriers and moments are those of holes in its anions' p bands. A functional without exact exchange spreads such holes too far, and so can a hybrid on the same symmetric structure. A real crystal would probably trap them, on single anions or in bonds between two, and not be a magnetic metal."]}}